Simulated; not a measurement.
{"formula": "NpOAt", "space_group": "P4/nmm", "property": "refractive index and optical absorption", "method": {"name": "r²SCAN+rVV10 by independent particles, moved to HSE06's gap, without excitons, local fields, phonons or spin–orbit coupling", "program": "dft", "known_error": "We have no test on magnets, and in our tests on 54 other crystals with direct gaps over 1.2 eV, it missed the refractive index measured below the gap by 3% on average."}, "notes": ["Spin–orbit coupling, which is left out, splits a partly filled f shell, and may change the gap and this spectrum markedly.", "The onsets share the error of HSE06's gap. We have no test on such magnets, and in our tests on four magnetic dioxides of actinides HSE06 missed the measured gap by 0.3 eV on average.", "The remaining notes are on the crystal's structure and ground state.", "Nearly all the compounds of At from which the hull is built are copies of like elements' compounds, so a missing competing phase is likelier than usual.", "Spin–orbit coupling, left out unless a result names it, is strong in At. In our r²SCAN tests it raised four astatides' formation energies by 0.2 eV per At atom, lowered KAtF₄'s by as much, and narrowed the astatides' gaps by up to 0.9 eV.", "A partly filled 5f shell has several states in r²SCAN, and a calculation can end in one that is up to 0.1 eV per atom above the lowest, with another gap and another ranking of the magnetic orders.", "The ground state's moments on neptunium are the spins alone, without the orbital moments that spin–orbit coupling brings. The real moments on neptunium, and their order, may be quite different, or they may vanish.", "r²SCAN puts the filled 5f levels of neptunium too high and the empty ones too low, so the real gap may be much wider than r²SCAN's.", "With spin–orbit coupling a gap in r²SCAN+rVV10 is usually too narrow, so it needn't be nearer the real one than the gap without.", "r²SCAN+rVV10 can choose the wrong magnetic order, or give one to a crystal that really has none."], "caution": "Some of these results are doubtful; see the notes after them.", "structure": {"origin_choice": 2, "cell": {"a": 4.12, "c": 9.238}, "sites": [["Np", "2c", 0.25, 0.25, 0.1194], ["O", "2a", 0.75, 0.25, 0], ["At", "2c", 0.25, 0.25, 0.6729]], "relaxed_in": "r²SCAN+rVV10", "starting_structure": "a guess, made by putting other elements into another crystal's structure, with its cell estimated from like compounds, by learned potentials and a fit to DFT's volumes"}, "values": {"refractive_index_at_long_wavelengths": 2.33, "electronic_permittivity": 5.42, "refractive_index_at_589_nm": 2.46, "refractive_index_at_589_nm_by_polarisation": {"across c": 2.51, "along c": 2.34}, "birefringence_at_long_wavelengths": 0.137, "birefringence_at_589_nm": 0.187, "abbe_number": 10, "onset_of_direct_absorption_at_1_per_μm_eV": 2.81, "onset_above_band_gap_eV": 0.11, "onset_of_direct_absorption_at_10_per_μm_eV": 2.85, "direct_absorption_at_589_nm_per_μm": 0, "efficiency_of_an_ideal_solar_cell_0.5_μm_thick_by_direct_absorption_percent": 6.7}, "ground_state": {"method": "r²SCAN+rVV10", "program": "dft", "energy_above_hull_meV_per_atom": 0, "magnetic_order": "antiferromagnetic", "kind_of_order_is_decided_in_this_method": false}, "notes_on_the_results": {"notes": ["Every transition is moved up by 1.39 eV, which makes the least direct gap 2.81 eV, as in HSE06. The band gap in HSE06 is 2.70 eV, and without phonons nothing is absorbed between the two.", "The transition across r²SCAN+rVV10's least direct gap is weak: its Kane energy 2|p|²/m is 0.05 eV, as a mean over polarisations (0.07 across c and 0.00 along c). The first transition at that point whose mean Kane energy is 1 eV or more lies 2.90 eV higher. But absorption is strong just above that gap, so the transition across the least direct gap doesn't describe the edge.", "Some polarisation reaches 1 per μm at 2.81 eV, and at 2.97 eV all of them do, a spread of 0.16 eV. By axis, it is first reached at 2.81 eV across c and 2.94 eV along c.", "Up to 10 eV, the mean ε₂, smoothed by 0.1 eV, has peaks of 2.1 at 3.9 eV, 7.5 at 6.5 eV and 6.8 at 9.0 eV.", "Sunlight (AM1.5G) offers 4.0 mA/cm² above the band gap of 2.70 eV, of which a film 500 nm thick on a mirror, with no reflection at its front, absorbs 3.0 by direct transitions. With only the radiative loss of a perfect absorber with that gap, a film's efficiency would be 6.7%.", "In a magnet one shift for all transitions is crude, and those within an ion's own shell, which colour many such crystals, are missing. Local fields would lower the index and the absorption most for light polarised perpendicular to its layers. In our tests on four layered semiconductors, that index less the one within the layers was 0.2 to 0.6 too high, so a large birefringence may be half the real one, and a small one many times too small or of the wrong sign. With Np and At, spin–orbit coupling could lower the edge by anything from almost nothing to about 1.2 eV, and no value from this spectrum is corrected for that. If p, d or f levels of Np and At form a band edge, spin–orbit coupling mixes them, which can brighten a weak or forbidden transition, though not one that parity forbids, and can shrink the spread between polarisations. r²SCAN+rVV10 misplaces the f levels of Np, so the transitions from or to them are unreliable.", "The order of its spins splits polarisations that the given structure makes alike, so the spread of the onsets is unsure, and the birefringence may owe something to that order.", "The remaining notes are on the crystal's structure and ground state.", "The magnetic order is undecided, since the states that were compared may fill their orbitals differently.", "Relaxing the crystal in its magnetic order failed or led to another order, so its structure is not its own minimum.", "An earlier run with moments ended about 12 meV per atom below the ground state that is given, in a state of the electrons that the final runs didn't find again. So the crystal's energy is probably too high by about that, and the differences between its magnetic orders are in doubt."]}, "run_times": {"this_property": ["HSE06 single point with band energies, 2 runs (12 atoms, 45 k-points, bands at 11 k-points, spin-polarised): 56 to 89 min each on 16 vCPUs (Intel Xeon).", "PBEsol+U single point, with its SCF unconverged (12 atoms, 8 k-points, spin-polarised): 57 s on 4 vCPUs (Intel Xeon).", "PBEsol+U single point, 2 runs (12 atoms, 8 k-points, spin-polarised): 14 s to 2.9 min each on 4 vCPUs (Intel Xeon).", "PBEsol+U search for the lowest filling of the orbitals (12 atoms, 8 k-points, spin-polarised, light settings): 8.2 min on 4 vCPUs (Intel Xeon).", "r²SCAN+rVV10 single point with independent-particle optics, 2 runs (12 atoms, 126 k-points, spin-polarised): 2.4 min (1 k-point for the optics, 67 empty bands) and 19 min (105 empty bands, k·p interpolation between the k-points) on 16 vCPUs (Intel Xeon).", "Together these used 45 vCPU-hours."]}}